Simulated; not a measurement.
{"formula": "Ag4Au4In", "space_group": "I4/mmm", "property": "Mössbauer parameters", "of": {"nucleus": "197Au"}, "method": {"name": "r²SCAN", "program": "dft", "known_error": "Those of linear gold(I) were 11 to 38% too small, and those of square-planar gold(III) up to 1.9 mm/s off, most of all where the measured one is near zero."}, "notes": ["Spin–orbit coupling is left out, which can move the gradients at and beside Au and In. In our tests it moved some heavy elements' by next to nothing, and Bi's in Bi₂Se₃ by over half."], "values": {"sites": {"Au": {"isomer_shift_mm_per_s": null, "quadrupole_splitting_mm_per_s": -0.39, "Vzz_1e21_V_per_m2": -3.33, "asymmetry": 0.77, "Vzz_axis": "at right angles to c"}}}, "structure": {"cell": {"a": 8.843, "c": 4.104}, "sites": [["Ag", "8i", 0.3363, 0, 0], ["Au", "8h", 0.3319, 0.3319, 0], ["In", "2a", 0, 0, 0]], "relaxed_in": "r²SCAN", "starting_structure": "a calculated one from the Alexandria database"}, "ground_state": {"method": "r²SCAN", "program": "dft", "energy_above_hull_meV_per_atom": 20, "magnetic_order": "none"}, "notes_on_the_results": {"notes": ["The parameters are for atoms at rest. Velocities are for the γ ray of 77.3 keV. The splitting has the sign of eQVzz, for the ground level's tabulated quadrupole moment Q of +547 mb (Stone, IAEA, INDC(NDS)-0833, 2021).", "At Au the isomer shift comes out as +0.92 mm/s.", "By Löwdin's projections in the DFT code, Au's d orbitals hold 9.76 electrons, and dxy + dx²−y² − (dxz + dyz)/2 − dz² is −0.03, with z along the axis of Vzz. These counts move charge from anions to cations, so they compare only between sites with like neighbours, and to about 0.03 electron. A positive imbalance makes Vzz more positive, but uneven p orbitals, which aren't counted, often outweigh it.", "The isomer shift is against a source in Pt, from the density at the nucleus by a straight line that is fitted to the measured shifts of 12 sites. It misses those by nearly a fifth of their range, so the shift isn't given as a value."]}, "run_times": {"this_property": ["r²SCAN single point with electric field gradients (9 atoms, 2,560 k-points): 1.9 min on 4 vCPUs (Intel Xeon).", "r²SCAN single point with electric field gradients on a coarser k-mesh as a check (9 atoms, 1,296 k-points): 22 s on 4 vCPUs (Intel Xeon).", "r²SCAN single point (9 atoms, 648 k-points): 31 s on 4 vCPUs (AMD EPYC).", "Together these used 11 vCPU-minutes."]}}